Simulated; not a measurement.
{"formula": "Li4GeO4", "space_group": "Cmcm", "property": "point defect", "of": {"defect": "Cl on O's site", "site": ["O", "8f", 0, 0.2042, 0.5067]}, "method": {"name": "HSE06 supercell at one k-point, with the atoms held where r²SCAN left them after a search in PBEsol, and corrected for its size", "program": "VASP 6.6.1, with our DFT code for the band gap and the permittivities, and pydefect 0.10.1 for the correction"}, "notes": ["Only the nearest neighbours are listed, so longer bonds may be left out.", "The remaining notes are on the crystal's structure and ground state.", "The gap in r²SCAN is typically 20 to 30% too narrow, by our tests."], "caution": "Some of these results are doubtful; see the notes after them.", "values": {"host_band_gap_eV": 6.19, "stable_charges": [1, -1], "further_charges_may_be_stable": true, "transition_levels": [{"charges": "+1/-1", "above_valence_band_eV": 4.48, "below_conduction_band_eV": 1.71}]}, "structure": {"cell": {"a": 7.754, "b": 7.307, "c": 6.038}, "sites": [["Li", "8e", 0.1612, 0, 0], ["Li", "8g", 0.1474, 0.2721, 0.25], ["Ge", "4c", 0, 0.6601, 0.25], ["O", "8f", 0, 0.2042, 0.5067], ["O", "8g", 0.1951, 0.5366, 0.25]], "relaxed_in": "r²SCAN", "starting_structure": "a measured one from the Crystallography Open Database"}, "ground_state": {"method": "r²SCAN", "program": "our DFT code", "energy_above_hull_meV_per_atom": 0, "magnetic_order": "none"}, "notes_on_the_results": {"notes": ["Charges from +1 to −1 were calculated, in a supercell of 72 atoms whose images lie 9.5 Å apart. There, at one mean-value k-point, away from Γ, VASP relaxed 13 defect structures with PBEsol, and then, with r²SCAN, the best at each charge that the defect held. A relaxation stops, often at its first step in the second functional, once it is predicted to gain under 4 meV more in the first or 8 meV in the second, and that gain is counted. One that runs out of steps may have up to 50 meV left. The size correction (after Kumagai and Oba) uses a static permittivity of 6.5 to 7.4 by axis. Of two sites it is on the one that is lowest at a charge of +1, by 0.27 eV in PBEsol. Its other charges were started only there, and on another site its levels may differ.", "VASP then ran HSE06 on three of the defect's structures and on the perfect cell, with the atoms held. Those are the states that were stable in r²SCAN or might become so, and the hybrid hasn't tested any other charge. The valence-band top is the perfect cell's highest level, moved by r²SCAN's step from its k-point to the true top, and the gap of 6.2 eV is HSE06's by our DFT code.", "As the Fermi level rises through the gap, the defect's charge goes from +1 to −1. (+1/−1) lies 4.48 eV above the valence-band top and 1.71 eV below the conduction-band bottom. It takes more than one electron at once, but there the charge 0 lies 0.07 eV higher, so near that a negative U isn't shown.", "Counting from the valence-band top, the study from r²SCAN's energies, in the same gap, has (+1/0) at 3.72 eV; (0/−1) unsettled at 5.09 eV. That study's energy at a charge of 0 isn't plain r²SCAN's, whose self-interaction tends to spread a carrier. The trapped electron's energy is taken from its orbital, as calculated in the same structure without that carrier. Not all of that study's levels are settled.", "At a charge of +1, it has 1 Ge at 2.25 Å and 4 Li at 2.27 to 2.35 Å, where O had 1 Ge at 1.77 Å and 4 Li at 1.95 to 1.99 Å. At a charge of −1, it has 4 Li at 2.21 to 2.25 Å, where O had 1 Ge at 1.77 Å and 4 Li at 1.95 to 1.99 Å (of which 1 Ge is now 2.92 Å away), and one Ge atom has moved 1.1 Å away from the defect's site.", "With self-interaction taken out, the study in r²SCAN traps an electron 2.47 eV from the conduction-band bottom, at a charge of 0. Methods can differ by half an eV or more on such a carrier, even on one structure.", "HSE06 often makes so wide a gap too narrow, by a few tenths of an eV or, in the widest, by over 2 eV, so levels may lie further from one edge or both than is given, and one just inside the true gap may be missed.", "The remaining notes are on the crystal's structure and ground state.", "Learned potentials relaxed some other structures of this formula and put them higher, and DFT didn't calculate them, so one may still be lower."], "on_the_method": {"known_error": "Twenty donors' levels were 0.13 eV from measured ones on average, but the eight deeper than 0.1 eV were 0.3 off and the worst 1.2."}}, "run_times": {"this_property": ["Our DFT code, r²SCAN single point (18 atoms, 60 k-points): 8 s on 4 vCPUs (Intel Xeon 6975P-C).", "Our DFT code, HSE06 single point (18 atoms, 32 k-points): 9 s on 16 vCPUs (AMD EPYC 9R45).", "Our DFT code, r²SCAN single point with band energies (18 atoms, 108 k-points, bands at 4 k-points): 9 s on 4 vCPUs (Intel Xeon 6975P-C).", "Our DFT code, r²SCAN DFPT Γ-point phonons, permittivity and Born charges with their ground state (18 atoms, 60 k-points, further k-points of its own for the field's response): 24 s on 16 vCPUs (AMD EPYC).", "pydefect, finite-size charge corrections, 19 runs: 2 to 4 s each on 4 vCPUs, summing to 47 s.", "Its runs, timed or not, include those on the perfect crystal, and the semilocal search for the defect's structures."]}}